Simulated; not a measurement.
{"formula": "RuSbO4", "space_group": "I4_1md", "property": "Bader charges", "method": {"name": "r²SCAN, with Bader's analysis of the density", "program": "our DFT code", "known_error": "In our tests on over 100 crystals, our DFT code's and VASP's mean charges of an element differed by 0.01 e in the median, and by about 0.3 e at most, in perchlorates, where our DFT code's match a calculation with all the electrons."}, "notes": ["Sites are numbered by element in the order of the structure's list, and are given only where an element's atoms differ by 0.05 e or more.", "A Bader charge is not an oxidation state: in a salt it's usually smaller, and in an alloy it also counts how the atoms share the space.", "Our own script averages the atoms' charges, and gives any maximum of the density on a bond between two like atoms of a non-metal or metalloid to those atoms.", "The values leave out spin–orbit coupling.", "The remaining notes are on the crystal's structure and ground state.", "The magnetic orders were compared without spin–orbit coupling, which is strong on Ru, and can change which is lowest.", "r²SCAN can choose the wrong magnetic order, or give one to a crystal that really has none."], "caution": "The crystal's structure or ground state is in some doubt; see the notes after the results.", "values": {"mean_charges_e": {"Ru": 1.65, "Sb": 3.01, "O": -1.16}, "charges_of_unlike_sites_e": {"O1": -1.22, "O2": -1.1}, "mean_basin_volumes_Å3": {"Ru": 11.8, "Sb": 9.3, "O": 11.6}}, "structure": {"cell": {"a": 6.551, "c": 6.303}, "sites": [["Ru", "4a", 0, 0, 0], ["Sb", "4a", 0, 0, 0.4913], ["O", "8b", 0, 0.1923, 0.7377], ["O", "8b", 0, 0.1953, 0.248]], "relaxed_in": "r²SCAN", "starting_structure": "a calculated one from the Alexandria database"}, "ground_state": {"method": "r²SCAN", "program": "our DFT code", "energy_above_hull_meV_per_atom": 0, "magnetic_order": "antiferromagnetic"}, "notes_on_the_results": {"notes": ["The remaining notes are on the crystal's structure and ground state.", "Without a U, the gap in r²SCAN of a compound with moments on an open d shell can be several times too narrow."]}, "run_times": {"this_property": ["Our DFT code, r²SCAN single point with Bader charges (12 atoms, 256 k-points, spin-polarised): 63 s on 4 vCPUs (AMD EPYC)."]}}